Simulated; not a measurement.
{"formula": "GaAs3O9", "space_group": "Cc", "property": "relaxed structure and formation energy", "method": {"name": "r²SCAN", "program": "dft", "known_error": "On oxides and halides in our tests, it missed measured formation enthalpies by 0.07 eV per atom and volumes by 1% on average. Its competing phases and elements may have used any of our builds. Put on one zero, their energies agreed within 0.13 meV per atom in nine of ten, but about one magnetic run in fifty ended in another state."}, "notes": ["A learned potential took the relaxation's first steps, and DFT finished it. No distortion of lower symmetry was looked for, except any that an order of spins or orbitals brings, so the crystal may be unstable against one.", "The hull is built from a list of measured and predicted phases of these elements, in the same method. Most of those were relaxed by a learned potential and then loosely by DFT, which in a few left the potential's cell as it was.", "A label such as As1 counts that element's sites, in the structure's order.", "The formation energy is relative to α-Ga, black As (not its usual form) and O₂ molecules.", "Our list of phases has no other structure of this formula, so none was compared.", "The gap in r²SCAN is typically 20 to 30% too narrow, by our tests."], "structure": {"cell": {"a": 13.481, "b": 6.665, "c": 9.672, "beta": 126.99}, "sites": [["Ga", "4a", 0, 0.2343, 0], ["As", "4a", 0.1295, 0.104, 0.8167], ["As", "4a", 0.2393, 0.4605, 0.7281], ["As", "4a", 0.3694, 0.0806, 0.6803], ["O", "4a", 0.0122, 0.1046, 0.8276], ["O", "4a", 0.1217, 0.0455, 0.1757], ["O", "4a", 0.1427, 0.3471, 0.7668], ["O", "4a", 0.1495, 0.3823, 0.0697], ["O", "4a", 0.2655, 0.2755, 0.6255], ["O", "4a", 0.2779, 0.0851, 0.0107], ["O", "4a", 0.3628, 0.4584, 0.4154], ["O", "4a", 0.404, 0.0309, 0.3562], ["O", "4a", 0.4819, 0.166, 0.6757]], "relaxed_in": "r²SCAN", "before_relaxation": {"source": "a calculated one from the Alexandria database", "space_group": "Cc", "cell": {"a": 13.784, "b": 6.766, "c": 9.858, "beta": 127.03}, "sites": [["Ga", "4a", 0, 0.2352, 0], ["As", "4a", 0.1298, 0.1038, 0.8181], ["As", "4a", 0.2396, 0.4593, 0.7283], ["As", "4a", 0.369, 0.081, 0.6793], ["O", "4a", 0.0128, 0.1048, 0.8295], ["O", "4a", 0.1215, 0.0478, 0.1772], ["O", "4a", 0.1424, 0.3487, 0.7675], ["O", "4a", 0.1492, 0.3821, 0.07], ["O", "4a", 0.2629, 0.2744, 0.6213], ["O", "4a", 0.2793, 0.0892, 0.0113], ["O", "4a", 0.3641, 0.4602, 0.4153], ["O", "4a", 0.4048, 0.0283, 0.3572], ["O", "4a", 0.4812, 0.1674, 0.6745]]}}, "values": {"formation_energy_eV_per_atom": -1.378, "energy_above_hull_meV_per_atom": 34, "cohesive_energy_eV_per_atom": 4.23, "band_gap_eV": 3.38, "gap_is_direct": true, "least_direct_gap_eV": 3.38, "density_g_per_cm3": 4.2, "volume_Å3_per_atom": 13.35, "magnetic_order": "none", "dimensions_of_bonding": 3, "is_polar": true, "nearest_neighbours_Å": {"As–O": 1.64, "Ga–O": 1.95}, "neighbours": {"Ga": "6 O at 1.95 to 1.98 Å [GaO₆ octahedron, angles 83 to 100°]", "As1, As2 and As3": "4 O at 1.64 to 1.75 Å [AsO₄ tetrahedron, angles 97 to 121°]", "O1, O2, O4, O7, O8 and O9": "1 As at 1.64 to 1.65 Å and 1 Ga at 1.95 to 1.98 Å (As–O–Ga 129 to 138°)", "O3, O5 and O6": "2 As at 1.73 to 1.75 Å (133 to 140° apart)"}, "lowest_mixture_of_other_formulas": [{"formula": "As2O5", "space_group": "P2_12_12_1", "share_of_atoms": 0.538, "formation_energy_eV_per_atom": -1.209, "structure_is_from": "the Materials Project"}, {"formula": "GaAsO4", "space_group": "P3_121", "share_of_atoms": 0.462, "formation_energy_eV_per_atom": -1.65, "structure_is_from": "the Materials Project"}], "energy_above_that_mixture_meV_per_atom": 34}, "notes_on_the_results": {"notes": ["Through its 6 O, Ga shares corners with 6 As. Through its 4 O, each As shares corners with 2 Ga and 2 As (As–O–As 133 to 140°).", "No moments survive from a start with parallel spins.", "The band gap is direct, at Γ."]}, "run_times": {"relaxation_and_ground_state": ["The learned potential PET-MAD, first guess at the structure, which DFT may not use (26 atoms): 17 s on 4 vCPUs (AMD EPYC).", "r²SCAN single point, 2 runs (26 atoms): 14 s (36 k-points, spin-polarised) and 16 s (120 k-points) on 16 vCPUs (AMD EPYC).", "r²SCAN relaxation (26 atoms, 36 k-points, 5 steps): 9 s on 16 vCPUs (AMD EPYC).", "r²SCAN single point with band energies (26 atoms, 36 k-points, bands at 83 k-points): 22 s on 16 vCPUs (AMD EPYC).", "r²SCAN single point with band energies (26 atoms, 36 k-points, bands at 5 k-points): 18 s on 4 vCPUs (AMD EPYC).", "Together these used 19 vCPU-minutes."]}}